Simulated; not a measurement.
{"series": "Exchange of hydroxide, oxide or water for HF, to give Mo(VI) with 6 × fluoride, at a net charge of q", "what_changes": "the net charge q, by protons", "about": "These values are gathered from the members' own records, and the series may have further members that aren't given here. A pair of members is compared in the methods that have both. The methods disagree on it if two put it in opposite orders, each by more than any stated margin, and it's otherwise too close to tell if one is within that margin. Signs are counted likewise. A percentage is null where the mean size is within the margin. Agreement between methods doesn't show that they're right.", "quantities": [{"quantity": "log₁₀ K of exchange, with no outer waters", "methods_and_checks": ["Single points in def2-TZVPD and SMD water, with any CCSD(T) in a local approximation (DLPNO) and near its basis limit, on B3LYP-D4's structures and vibrations of the lowest forms that a learned potential proposed, at 25 °C. Each species' form was chosen by ωB97M-V, allowing for outer waters, and so needn't be its lowest without them, or in another method. We found too few measured constants of this sort to check it. As a rough guide, this is the check of our binding constants. Against 553 binding constants that were measured, or follow from measured constants, ωB97M-V's values with no outer waters were 9.3 powers of ten off on average (185% of their mean size), with a mean error of +9.3.", "The local approximation can err more for a metal's oxo ions than for other species. On seven such reactions it was within 0.04 eV of canonical CCSD(T) for four, and off by 1.0, 2.2 and 2.3 powers of ten for the rest, the last being for HMnO₄'s pKa with no outer waters, which it puts at −2.0 against the canonical −4.3 (about 50% off)."], "members": [{"member": "q = 0", "note": "[MoOF₄(HF)] + HF ⇌ [MoF₆(H₂O)].", "ωB97M-V": -17.8, "PBE0-D3(BJ)": -17.2, "r²SCAN-D4": -11.2, "LC-ωPBE-D3(BJ)": -18.4, "CCSD(T)": -24.8}, {"member": "q = −1", "note": "[MoOF₅]⁻ + HF ⇌ [MoF₆(OH)]⁻.", "ωB97M-V": -19.7, "PBE0-D3(BJ)": -19.5, "r²SCAN-D4": -14.7, "LC-ωPBE-D3(BJ)": -21.2, "CCSD(T)": -26.7}, {"member": "q = −2", "note": "[MoOF₅(OH)]²⁻ + HF ⇌ [MoOF₆]²⁻ + H₂O.", "ωB97M-V": 6.5, "PBE0-D3(BJ)": 6.2, "r²SCAN-D4": 6.8, "LC-ωPBE-D3(BJ)": 7.1, "CCSD(T)": 5.6}], "agreement": {"margin": 0.5, "all methods": {"on_each_member's_sign": {"agree": 3, "disagree": 0}, "on_each_pair's_order": {"agree": 3, "disagree": 0}}, "PBE0-D3(BJ) against ωB97M-V": {"on_each_member's_sign": {"agree": 3, "disagree": 0}, "on_each_pair's_order": {"agree": 3, "disagree": 0}, "mean_difference": 0.167, "mean_absolute_difference_as_percent_of_the_mean_size": 2.5, "mean_absolute_difference_in_changes_between_members_as_percent_of_their_mean_size": 3.4}, "r²SCAN-D4 against ωB97M-V": {"on_each_member's_sign": {"agree": 3, "disagree": 0}, "on_each_pair's_order": {"agree": 3, "disagree": 0}, "mean_difference": 3.97, "mean_absolute_difference_as_percent_of_the_mean_size": 27.0, "mean_absolute_difference_in_changes_between_members_as_percent_of_their_mean_size": 24.0}, "LC-ωPBE-D3(BJ) against ωB97M-V": {"on_each_member's_sign": {"agree": 3, "disagree": 0}, "on_each_pair's_order": {"agree": 3, "disagree": 0}, "mean_difference": -0.5, "mean_absolute_difference_as_percent_of_the_mean_size": 6.1, "mean_absolute_difference_in_changes_between_members_as_percent_of_their_mean_size": 8.0}, "CCSD(T) against ωB97M-V": {"on_each_member's_sign": {"agree": 3, "disagree": 0}, "on_each_pair's_order": {"agree": 3, "disagree": 0}, "mean_difference": -4.97, "mean_absolute_difference_as_percent_of_the_mean_size": 33.9, "mean_absolute_difference_in_changes_between_members_as_percent_of_their_mean_size": 23.3}}}, {"quantity": "the product's shortest bond from the centre to that ligand, in Å", "methods_and_checks": ["B3LYP-D4 in C-PCM water, with no outer waters. Each species' form was chosen by ωB97M-V, allowing for outer waters, and so needn't be its lowest without them, or in another method."], "members": [{"member": "q = 0", "note": "In [MoF₆(H₂O)].", "B3LYP-D4": 1.857}, {"member": "q = −1", "note": "In [MoF₆(OH)]⁻.", "B3LYP-D4": 1.896}, {"member": "q = −2", "note": "In [MoOF₆]²⁻.", "B3LYP-D4": 1.97}]}]}